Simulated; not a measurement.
{"formula": "MgCdSi2As4", "space_group": "I-4", "property": "point defect", "of": {"defect": "Al on Mg's site"}, "method": {"name": "r²SCAN supercell at one k-point, searched from several starting structures in PBEsol, corrected for its size, and set against HSE06's band edges", "program": "VASP 6.6.1, with our DFT code for the band edges and the permittivity, and pydefect 0.10.1 for the correction"}, "notes": ["Charges from +1 to −3 were calculated, in a supercell of 48 atoms whose images lie 10.8 Å apart. There, at one mean-value k-point, away from Γ, VASP relaxed 21 defect structures with PBEsol, and then, with r²SCAN, the best at each charge that the defect held. A relaxation stops, often at its first step in the second functional, once it is predicted to gain under 4 meV more in the first or 8 meV in the second, and that gain is counted. One that runs out of steps may have up to 50 meV left. The size correction (after Kumagai and Oba) uses a static permittivity of 12.0 to 12.3 by axis.", "Only the nearest neighbours are listed, so longer bonds may be left out.", "The remaining notes are on the crystal's structure and ground state.", "The gap in r²SCAN is typically 20 to 30% too narrow, by our tests."], "caution": "Some of these results are doubtful; see the notes after them.", "values": {"host_band_gap_eV": 1.88, "stable_charges": [1, 0], "transition_levels": [{"charges": "+1/0", "above_valence_band_eV": 1.86, "below_conduction_band_eV": 0.03, "kind": "shallow donor"}], "formation_energy_with_fermi_level_at_valence_band_top_eV": {"+1": -0.35, "0": 1.5, "-1": 3.69}, "formation_energy_with_fermi_level_in_mid_gap_eV": 0.59, "growth_for_these_energies": {"favours_the_defect": "most", "chemical_potentials_from_elements_at_0_K_eV": {"Al": -1.0, "Mg": -1.2}, "in_equilibrium_with": ["solid CdSiAs₂ from the Materials Project", "solid AlAs from the Materials Project", "solid SiAs (structure by analogy)"]}}, "structure": {"cell": {"a": 5.913, "c": 10.823}, "sites": [["Mg", "2a", 0, 0, 0], ["Cd", "2c", 0, 0.5, 0.25], ["Si", "2b", 0, 0, 0.5], ["Si", "2d", 0, 0.5, 0.75], ["As", "8g", 0.2114, 0.2535, 0.6229]], "relaxed_in": "r²SCAN", "starting_structure": "a calculated one from the Open Quantum Materials Database"}, "ground_state": {"method": "r²SCAN", "program": "our DFT code", "energy_above_hull_meV_per_atom": 0, "magnetic_order": "none"}, "notes_on_the_results": {"notes": ["Aligned by the mean electrostatic potential, HSE06's valence-band top lies 0.21 eV below r²SCAN's, and its conduction-band bottom 0.10 eV above r²SCAN's, whose gap is 1.57 eV with the supercell's settings. Unless it is said below, a deep level stays put while those edges move, so its depth changes by that edge's shift.", "The level (+1/0) is shallow: no deeper state of its electron was found by a search that began in PBEsol, and a hydrogen-like model with a calculated band mass of 0.28 free-electron masses binds it by roughly 0.026 eV. No negative state was found to be stable in the gap (though the crossing (+1/−1) lies only 0.14 eV inside the conduction band).", "At a charge of +1, it has 4 As at 2.52 Å, where Mg had 4 As at 2.61 Å.", "At a charge of −1 it or the atoms near it can rearrange, but the best such structure that was found misses being stable by 0.31 eV where it comes nearest: it has 3 As at 2.46 to 2.52 Å and 1 Si at 2.59 Å, where Mg had 4 As at 2.61 Å (of which 1 As is now 3.58 Å away), and lies 1.2 Å off the site.", "With the Fermi level at the valence-band top, the formation energy is 5.83 eV at a charge of −2 and 8.51 eV at −3. By these runs those charges are never stable, and in a larger cell the defect may not keep them.", "With the Fermi level less than 0.35 eV above the valence-band top its energy is below zero, so it would form until it had pushed the Fermi level back."], "on_the_method": {"known_error": "Twenty donors' levels were 0.15 eV from measured ones on average, but the seven deeper than 0.1 eV were 0.4 off and the worst 1.4; formation energies were 0.5 eV off for Schottky and Frenkel pairs, nearly all in halides, and a like calculation of neutral oxygen vacancies was 0.8 eV off."}}, "run_times": {"this_property": ["Our DFT code, r²SCAN single point (8 atoms, 4×4×4 k-mesh): 8 s on 4 vCPUs (Intel Xeon 6975P-C).", "Our DFT code, HSE06 single point with band energies (8 atoms, 4×4×4 k-mesh, bands at 4 k-points): 51 s on 16 vCPUs (Intel Xeon).", "Our DFT code, r²SCAN single point with band energies (8 atoms, 5×5×5 k-mesh, bands at 4 k-points): 10 s on 4 vCPUs (Intel Xeon Platinum 8259CL).", "Our DFT code, r²SCAN DFPT Γ-point phonons, permittivity and Born charges with their ground state (8 atoms, 75 k-points, 7×7×7 k-mesh for the density and further k-points of its own for the field's response): 2.8 min on 4 vCPUs (Intel Xeon 6975P-C).", "pydefect, finite-size charge corrections, 22 runs: 2 to 4 s each on 4 vCPUs (AMD EPYC), summing to 68 s.", "Its runs, timed or not, include those on the perfect crystal, and any on an element, but not those behind its hull of competing phases."]}}